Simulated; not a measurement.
{"formula": "LaTaON2", "space_group": "Fmmm", "property": "refractive index and optical absorption", "method": {"name": "r²SCAN by independent particles, moved to HSE06's gap, without excitons, local fields, phonons or spin–orbit coupling", "program": "dft", "known_error": "In our tests on 54 crystals with direct gaps over 1.2 eV, it missed the refractive index measured below the gap by 3% on average, while Abbe numbers were about a quarter too high, and absorption near the edge was often only half the measured."}, "notes": ["r²SCAN misplaces the f levels of La, so the transitions from or to them are unreliable.", "The onsets share the error of HSE06's gap. In our tests on 150 semiconductors to which it gave 1 to 4 eV, HSE06 missed the measured gap by 0.3 eV on average, and was up to about 1 eV too narrow in ionic ones.", "Coordinates of k are in the reciprocal axes of the conventional cell."], "values": {"refractive_index_at_long_wavelengths": 2.98, "electronic_permittivity": 8.91, "refractive_index_at_589_nm": 3.42, "refractive_index_at_589_nm_by_polarisation": {"along a": 2.84, "along b": 3.41, "along c": 3.94}, "birefringence_at_long_wavelengths": 0.539, "birefringence_at_589_nm": 1.104, "abbe_number": null, "onset_of_direct_absorption_at_1_per_μm_eV": 1.67, "onset_above_band_gap_eV": 0.05, "onset_of_direct_absorption_at_10_per_μm_eV": 2.1, "direct_absorption_at_589_nm_per_μm": 10, "efficiency_of_an_ideal_solar_cell_0.5_μm_thick_by_direct_absorption_percent": 28.1}, "structure": {"cell": {"a": 7.91, "b": 8.031, "c": 8.268}, "sites": [["La", "8i", 0, 0, 0.2459], ["Ta", "8e", 0.25, 0.25, 0], ["O", "8h", 0, 0.3103, 0], ["N", "8f", 0.25, 0.25, 0.25], ["N", "8g", 0.1901, 0, 0]], "relaxed_in": "r²SCAN", "starting_structure": "a calculated one from the Materials Project"}, "ground_state": {"method": "r²SCAN", "program": "dft", "energy_above_hull_meV_per_atom": 50, "magnetic_order": "none"}, "notes_on_the_results": {"notes": ["Every transition is moved up by 0.58 eV, which makes the least direct gap 1.67 eV, as in HSE06. The band gap in HSE06 is 1.62 eV, and without phonons nothing is absorbed between the two.", "The transition across r²SCAN's least direct gap, at the zone-boundary point k = (1, 0, 0), is forbidden or nearly so: its Kane energy 2|p|²/m is under 0.01 eV. The first transition at that point whose mean Kane energy is 1 eV or more lies 0.23 eV higher.", "Some polarisation reaches 1 per μm at 1.67 eV, and at 2.27 eV all of them do, a spread of 0.60 eV. By axis, it is first reached at 2.27 eV along a, 1.67 eV along b and 1.90 eV along c.", "Up to 9 eV, the mean ε₂, smoothed, has peaks of 8.8 at 4.6 eV and 8.1 at 8.3 eV.", "Light of 589 nm lies above the direct gap, so the index there is the real part of a complex one, which we haven't tested and which can change fast with the wavelength. The mean index doesn't rise from 656 nm to 486, where it is 3.49 and 3.43, so it has no Abbe number.", "Sunlight (AM1.5G) offers 24.8 mA/cm² above the band gap of 1.62 eV, of which a film 500 nm thick on a mirror, with no reflection at its front, absorbs 23.1. With only the radiative loss of a perfect absorber with that gap, a film's efficiency would be 28.1%.", "The remaining notes are on the crystal's structure and ground state.", "The crystal's relaxation began in space group C2/m with 10 atoms in the primitive cell, and ended within 0.03 Å of the higher symmetry of space group Fmmm.", "The crystal lies 50 meV per atom above another structure of this formula, one from OQMD in space group P1.", "At its size, the gap in r²SCAN is typically 20 to 40% too narrow, by our tests, and can be under half the real one."]}, "run_times": {"this_property": ["HSE06 single point with band energies (10 atoms, 5×5×5 k-mesh, bands at 6 k-points): 2.0 min on 16 vCPUs (Intel Xeon).", "r²SCAN single point with independent-particle optics, 2 runs (10 atoms, 5×5×5 k-mesh): 6 s (1 k-point for the optics, 48 empty bands) and 85 s (64 empty bands) on 4 vCPUs (AMD EPYC).", "Together these used 38 vCPU-minutes."]}}